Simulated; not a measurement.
{"formula": "Er8CoGa3", "space_group": "P6_3mc", "property": "electron–phonon coupling and superconductivity", "method": {"name": "An attempt at harmonic phonons and their coupling to the electrons by linear response in r²SCAN, without spin–orbit coupling", "program": "our DFT code", "known_error": "In our tests on 39 superconductors it gave 0.3 to 5.5 times the measured transition temperature, and typically 1.3 times, on 20 its λ was typically 1.5 times the value inferred from experiment, and a few metals that hardly superconduct, or don't, got transitions of up to 12 K, but no crystal in those tests has 4f moments."}, "notes": ["The remaining notes are on the crystal's structure and ground state.", "Er is calculated as trivalent, with its 4f electrons held in the core, so their moment and levels are left out. Its PAW file is pslibrary's, regenerated with an added f projector that was set by agreement with VASP."], "caution": "The crystal's structure or ground state is in some doubt; see the notes after the results.", "values": {"electron_phonon_coupling_lambda": null, "superconducting_temperature_without_4f_moments_K": null}, "structure": {"cell": {"a": 9.839, "c": 6.839}, "sites": [["Er", "2a", 0, 0, 0], ["Er", "2b", "1/3", "2/3", 0.0975], ["Er", "6c", 0.1731, 0.8269, 0.7786], ["Er", "6c", 0.4634, 0.5366, 0.4781], ["Co", "2b", "1/3", "2/3", 0.7118], ["Ga", "6c", 0.1637, 0.8363, 0.2279]], "relaxed_in": "r²SCAN", "starting_structure": "a calculated one from the Materials Project"}, "ground_state": {"method": "r²SCAN", "program": "our DFT code", "energy_above_hull_meV_per_atom": 0, "magnetic_order_without_4f_moments": "none"}, "notes_on_the_results": {"notes": ["No value is given. On its mesh of k-points, and without spin–orbit coupling, r²SCAN gives it a gap of about 0.1 eV, so the linear response wasn't started. The crystal may be a semiconductor, or a semimetal whose small pockets that mesh misses.", "The remaining notes are on the crystal's structure and ground state.", "The ground state's bands, in r²SCAN, touch or overlap only slightly, and that functional can close a real gap."]}, "run_times": {"this_property": ["Our DFT code, r²SCAN single point, 2 runs (24 atoms): 76 s (36 k-points) and 93 s (96 k-points) on 4 vCPUs (Intel Xeon).", "Our DFT code, r²SCAN relaxation (24 atoms, 96 k-points, 2 steps): 36 s on 16 vCPUs (Intel Xeon).", "Together these used 21 vCPU-minutes."]}}